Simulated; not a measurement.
{"formula": "ScMnRu2", "space_group": "P4/mmm", "property": "magnetocrystalline anisotropy and orbital moments", "method": {"name": "r²SCAN with spin–orbit coupling, in the projected form, by second variation, summed by tetrahedra", "program": "dft", "known_error": "On 20 ferromagnetic metals in our tests, given their measured structures and orders, it had the measured easy direction for 16 and the anisotropy constant within a factor of two for 10, but another order can reverse its sign. r²SCAN has no unique form for spins that can tilt. On 60 random magnets with small cells, in the DFT code but with smearing, older PAW data and coarser k-meshes, the spin–orbit part in its multicollinear form, which we trust less, differed from the projected form's by a median of 21%, and had the other sign for 6. In the projected form, second variation came within 10% of self-consistent runs for 56 of the 58 of those that had both."}, "notes": ["These values belong to the calculated collinear order, which may well not be the real one, and another order would have others.", "The anisotropy field is 2K/M, the magnetic hardness is √(K/μ₀M²), and the bound on the energy product is for a coercivity as large as that field.", "The anisotropy is for 0 K, and includes the dipolar energy. We haven't tested the orbital moments against measurements.", "The remaining notes are on the crystal's structure and ground state.", "r²SCAN can give a metal moments that are too large, or that the real one lacks, and can choose the wrong order."], "caution": "The crystal's structure or ground state is in some doubt; see the notes after the results.", "values": {"anisotropy_constant_MJ_per_m3": 1.7, "anisotropy_energy_meV_per_magnetic_atom": 0.63, "easy_axis": "c", "direction_is_clear_of_the_k_point_error": true, "anisotropy_field_T": 7.3, "magnetic_hardness_parameter": 2.51, "bound_on_the_energy_product_kJ_per_m3": 68, "spin_magnetisation_T": 0.58, "orbital_moments_μB": {"spins along c": {"Sc": 0.003, "Mn": 0.031, "Ru": 0.052}, "spins along a": {"Sc": 0.003, "Mn": 0.026, "Ru": 0.04}}}, "structure": {"cell": {"a": 4.341, "c": 3.139}, "sites": [["Sc", "1a", 0, 0, 0], ["Mn", "1c", 0.5, 0.5, 0], ["Ru", "2e", 0, 0.5, 0.5]], "relaxed_in": "r²SCAN", "starting_structure": "a calculated one from the Alexandria database"}, "ground_state": {"method": "r²SCAN", "program": "dft", "energy_above_hull_meV_per_atom": 19, "magnetic_order": "ferromagnetic", "kind_of_order_is_decided_in_this_method": false}, "notes_on_the_results": {"notes": ["Spin–orbit coupling is added to the collinear state by second variation. In r²SCAN the spin moments within atomic spheres are Mn 3.56, Ru −0.25 μB.", "The easy axis is c. Spins at right angles to it, along a, cost 0.63 meV per magnetic atom more, so K = 1.70 MJ/m³, to within about 0.06 from the k-points and how they are summed.", "In meV per magnetic atom, the energy along a less that along c is made of +0.56 from spin–orbit coupling in second variation with smearing, +0.02 from removing the smearing and +0.04 from the dipolar fields between the atoms (without a sample's shape). Half the change in each element's spin–orbit energy is Sc −0.01, Mn −0.02, Ru +0.57. That splits what two elements cause together equally between them, and would add up to the first part if second order were exact.", "Orbital moments are means over a site's atoms, projected on orthogonalised (Löwdin) atomic orbitals, in second variation, and positive where parallel to the atom's spin.", "The dipolar part is summed over the spin density of the run without spin–orbit coupling. It leaves out each atom's field on itself, taking an atom to be all the points that lie nearest to it.", "In its projected form, r²SCAN sees the spin density only along the direction that is being tested, so a tilt of the spins away from that direction has no exchange field.", "The finest k-mesh has 18,522 points. The directions' energies are summed on it by tetrahedra, which have no smearing but converge more slowly with the k-mesh. The density, the spin and orbital moments and the elements' shares have a Gaussian smearing of 0.1 eV. The PAW data and the cutoff, of 528 eV, are the defaults of the DFT code.", "The remaining notes are on the crystal's structure and ground state.", "The magnetic order is undecided, since the lowest states are too close to rank with confidence."]}, "run_times": {"this_property": ["r²SCAN single point (4 atoms, 686 k-points, spin-polarised): 6 s on 4 vCPUs (Intel Xeon).", "NumPy and SciPy, dipolar sum over the spin density: 1 s on 4 vCPUs (Intel Xeon).", "r²SCAN single point with force-theorem magnetic anisotropy, continued from the converged state, 2 runs (4 atoms, 686 k-points, spin-polarised): 44 s (5,488-point k-mesh for the non-self-consistent bands) and 93 s (18,522-point k-mesh for the non-self-consistent bands) on 4 vCPUs (Intel Xeon).", "Together these used 9.6 vCPU-minutes."]}}